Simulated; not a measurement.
{"formula": "AgVO2F2", "space_group": "P2_1/m", "property": "phonon spectrum", "method": {"name": "harmonic phonons by finite displacements in r²SCAN", "program": "Our DFT code for the forces and phonopy 4.13 for the interpolation, with our own scripts for the force constants and sums", "known_error": "In our tests of r²SCAN, 11 of 136 crystals with a measured structure had an imaginary mode, and in 7 crystals whose lowest mode was at 20i to 73i cm⁻¹, VASP's lay within 9 cm⁻¹ of it."}, "notes": ["The force constants are from frozen waves at 8 distinct wavevectors, on a superlattice that is at least 7 Å across.", "The LO–TO splitting is from Born charges and ε∞ found by perturbation theory in our DFT code with r²SCAN.", "The zone's boundary is listed only where a wave doubles the cell.", "The dispersion's lines are in the reciprocal axes of the conventional cell, and run from Γ up to the wave that doubles the primitive cell. A point with * is interpolated, which is least sure for the lowest branches, and can make a real mode imaginary. At ζ = 0 the longitudinal modes have their shift for that direction. On a superlattice under 10 Å across, a low mode with * can be off by half or more, as one was in our test of HfVGe.", "A negative frequency is an imaginary one.", "Wavevectors q are in the reciprocal axes of the conventional cell.", "The remaining notes are on the crystal's structure and ground state.", "r²SCAN puts Cu's and Ag's filled d levels too high, so such a compound's gap is typically 0.8 to 1.5 eV too narrow, and can close."], "caution": "Some of these results are doubtful; see the notes after them.", "values": {"has_imaginary_modes": true, "most_imaginary_frequency_cm-1": -102, "most_imaginary_at": "q = (0, 0, 1/2)", "highest_frequency_cm-1": 1022, "optical_frequencies_at_gamma_cm-1": [-99, -86, 48, 55, 76, 85, 104, 111, 113, 152, 186, 191, 194, 224, 231, 237, 241, 248, 254, 290, 332, 346, 364, 400, 442, 454, 459, 482, 538, 557, 568, 972, 1015], "frequencies_at_zone_boundary_cm-1": {"q = (0, 0, 1/2)": [-102, -86, 14, 24, 50, 58, 70, 81, 106, 107, 114, 118, 142, 166, 180, 182, 225, 236, 237, 242, 248, 253, 292, 338, 344, 360, 409, 442, 456, 486, 504, 546, 551, 568, 1010, 1011], "q = (1/2, 0, 1/2)": [-99, -84, 46, 55, 60, 73, 76, 84, 90, 91, 105, 122, 139, 154, 161, 185, 234, 239, 242, 246, 256, 257, 295, 332, 354, 356, 411, 427, 441, 479, 506, 567, 568, 604, 971, 1022], "q = (1/2, 0, 0)": [-97, -88, 32, 39, 58, 61, 72, 83, 86, 105, 106, 118, 142, 161, 177, 203, 226, 242, 243, 249, 249, 260, 290, 328, 367, 373, 404, 439, 441, 479, 488, 548, 568, 613, 999, 1007], "q = (0, 1/2, 0)": [42, 42, 44, 44, 78, 78, 107, 107, 126, 126, 146, 146, 179, 179, 206, 206, 246, 246, 253, 253, 332, 332, 375, 375, 405, 405, 409, 409, 504, 504, 529, 529, 801, 801, 982, 982], "q = (0, 1/2, 1/2)": [43, 43, 69, 69, 96, 96, 112, 112, 117, 117, 134, 134, 163, 163, 199, 199, 248, 248, 254, 254, 335, 335, 372, 372, 405, 405, 415, 415, 507, 507, 525, 525, 799, 799, 982, 982], "q = (1/2, 1/2, 0)": [55, 55, 60, 60, 64, 64, 108, 108, 114, 114, 135, 135, 186, 186, 209, 209, 239, 239, 258, 258, 331, 331, 370, 370, 400, 400, 416, 416, 510, 510, 529, 529, 801, 801, 982, 982], "q = (1/2, 1/2, 1/2)": [57, 57, 62, 62, 81, 81, 98, 98, 126, 126, 131, 131, 168, 168, 208, 208, 243, 243, 256, 256, 332, 332, 367, 367, 403, 403, 418, 418, 515, 515, 526, 526, 799, 799, 982, 982]}, "dispersion_cm-1": {"(ζ, 0, 0)": {"ζ = 0": [-99, -86, 0, 0, 0, 48, 55, 76, 89, 111, 113, 130, 152, 186, 194, 195, 224, 237, 238, 241, 248, 254, 290, 332, 364, 377, 406, 442, 454, 467, 482, 538, 568, 609, 992, 1015], "ζ = 1/4*": [-98, -87, 20, 35, 44, 54, 58, 75, 100, 101, 105, 128, 148, 173, 183, 202, 225, 240, 240, 246, 249, 257, 290, 330, 364, 376, 405, 441, 444, 477, 484, 543, 568, 611, 995, 1012], "ζ = 1/2": [-97, -88, 32, 39, 58, 61, 72, 83, 86, 105, 106, 118, 142, 161, 177, 203, 226, 242, 243, 249, 249, 260, 290, 328, 367, 373, 404, 439, 441, 479, 488, 548, 568, 613, 999, 1007]}, "(0, ζ, 0)": {"ζ = 0": [-86, 0, 0, 0, 48, 55, 66, 76, 85, 104, 113, 152, 186, 191, 195, 211, 224, 231, 237, 243, 254, 290, 325, 332, 346, 364, 400, 454, 459, 482, 538, 557, 568, 799, 972, 1015], "ζ = 1/4*": [29, 47, 54, 56, 65, 80, 90, 109, 113, 138, 151, 157, 183, 188, 201, 211, 227, 234, 241, 251, 319, 335, 343, 373, 376, 402, 404, 418, 424, 467, 524, 525, 708, 836, 972, 1006], "ζ = 1/2": [42, 42, 44, 44, 78, 78, 107, 107, 126, 126, 146, 146, 179, 179, 206, 206, 246, 246, 253, 253, 332, 332, 375, 375, 405, 405, 409, 409, 504, 504, 529, 529, 801, 801, 982, 982]}, "(0, 0, ζ)": {"ζ = 0": [-99, -86, 0, 0, 0, 48, 55, 76, 87, 106, 111, 113, 152, 186, 195, 196, 224, 235, 237, 241, 248, 254, 290, 333, 351, 364, 406, 442, 454, 482, 502, 538, 558, 568, 1006, 1015], "ζ = 1/4*": [-100, -86, 10, 17, 48, 56, 57, 68, 98, 104, 114, 114, 148, 182, 184, 189, 225, 236, 237, 241, 248, 254, 291, 335, 347, 362, 408, 442, 455, 484, 503, 541, 556, 568, 1007, 1014], "ζ = 1/2": [-102, -86, 14, 24, 50, 58, 70, 81, 106, 107, 114, 118, 142, 166, 180, 182, 225, 236, 237, 242, 248, 253, 292, 338, 344, 360, 409, 442, 456, 486, 504, 546, 551, 568, 1010, 1011]}}, "density_of_states": {"bin_width_cm-1": 100, "percent_of_modes": [19, 21, 17, 14, 11, 7, 1, 2, 1, 4, 2], "percent_imaginary": 1.3}, "mean_frequency_cm-1": null, "zero_point_energy_meV_per_atom": null, "vibrational_entropy_J_per_K_mol_atoms": null, "isochoric_heat_capacity_J_per_K_mol_atoms": null}, "structure": {"cell": {"a": 6.589, "b": 3.515, "c": 7.101, "beta": 107.29}, "sites": [["Ag", "2e", 0.1159, 0.25, 0.2529], ["V", "2e", 0.3678, 0.25, 0.7978], ["O", "2e", 0.2068, 0.25, 0.5789], ["O", "2e", 0.5908, 0.25, 0.1302], ["F", "2e", 0.1432, 0.25, 0.9201], ["F", "2e", 0.6196, 0.25, 0.7355]], "relaxed_in": "r²SCAN", "starting_structure": "a calculated one from the Open Quantum Materials Database"}, "ground_state": {"method": "r²SCAN", "program": "our DFT code", "energy_above_hull_meV_per_atom": 9, "magnetic_order": "none"}, "notes_on_the_results": {"notes": ["There are imaginary modes at 4 of the 8 wavevectors that were calculated. The lowest calculated mode is 102i cm⁻¹ at q = (0, 0, 1/2). It has 52% of its kinetic energy on V, 26% on F and 15% on O, and moves the atoms mostly along b. V moves furthest. So the crystal would distort at 0 K, unless zero-point motion prevents it. Heat can make such a structure stable, which harmonic phonons can't show.", "The optical frequencies at Γ are without the shift of the longitudinal modes, which takes none above the highest.", "The sums over the modes don't count as values, since they need every mode to be real. With every imaginary mode, which is 1.3% of all, taken as a real one of the same size, the sums over the zone give a mean frequency of 308 cm⁻¹, a zero-point energy of 57.4 meV per atom, and at 298 K an entropy of 26.3 and a heat capacity of 20.1 J/(K·mol of atoms). The lowest gap in the spectrum runs from 836 to 971 cm⁻¹."]}, "run_times": {"this_property": ["Our DFT code, r²SCAN single point (12 atoms, 192 k-points): 18 s on 4 vCPUs (Intel Xeon).", "Our DFT code, r²SCAN single point, 96 runs: from 7 s (12 atoms, 192 k-points) to 32 s (24 atoms, 96 k-points) on 16 vCPUs, summing to 31 min.", "Our DFT code, r²SCAN DFPT permittivity and Born charges with their ground state (12 atoms, 144 k-points, further k-points of its own for the field's response): 22 s on 16 vCPUs (AMD EPYC).", "phonopy, phonon spectrum and thermal properties from given force constants (12 atoms): 8 s on 4 vCPUs (Intel Xeon).", "phonopy, phonon density of states from given force constants (12 atoms): 4 s on 4 vCPUs (Intel Xeon).", "phonopy, phonon dispersion from given force constants (12 atoms): 1 s on 4 vCPUs (Intel Xeon).", "Together these used 8.4 vCPU-hours."]}}